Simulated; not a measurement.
{"material": "amorphous Ta₀.₆Al₀.₄O₁.₈N₀.₂ on 4H-SiC", "family": "amorphous insulators on GaN and silicon carbide", "design": {"channel": "4H-SiC", "host": "Ta", "guest": "Al", "share": 0.4, "nitrogen": 0.1}, "what": "one periodic stack of amorphous Ta₀.₆Al₀.₄O₁.₈N₀.₂ and 4H-SiC(0001), with two interfaces", "formula": "Al13Ta20C120H24N7O71Si120", "method": "Quenched from the melt with the learned potential PET-MAD, and partly relaxed in r²SCAN with the channel's inner planes held. The barriers use this stack's line-up, HSE06 edges for the channel, and dielectric-dependent PBE0 edges for the vibrating glass. The channel is two mirrored halves, whose backs are capped with hydrogen and face each other across a gap.", "check_against_measurements": {"summary": "Barriers for holes were compared with 18 photoemission values from three groups, mostly of simple oxides on GaN. A change of insulator within one group's values was 0.63 eV off, against 1.03 eV for predicting no change, but among the metal oxides alone it was hardly better than predicting no change. Barriers for electrons failed the same check (1.6 eV off, no better than no change), and oxynitrides, the interface's own dipole and the other properties are unchecked.", "properties": {"barrier for holes": {"bar": "missed, with an error in a change of 0.63 eV, where 0.5 was allowed and predicting no change gives 1.03", "least_change_taken_as_resolved": "0.65 eV"}}, "failed": {"barrier for electrons": "an error in a change of 1.63 eV, against a bar of 0.50 and 1.60 for predicting no change"}}, "known_limit": "Against 12 measured cases on GaN and SiC, ten of this method's conduction edges were within about 0.8 eV, as often high as low. MgO's was about 3 eV too low, and that of an oxide of Al and Ti 1.5 eV too high. So a change in the barrier for electrons between insulators was no better than predicting none.", "caveats": ["By our own rule, a cell is partly crystallised if its cations' strongest Bragg peak is over half a perfect crystal's. Glassy ones have 0.15 to 0.4 of it, and some lie between.", "The hybrid's gaps of these glasses can miss those of real films by about 2 eV either way. Silica's is 9.9 eV against a measured 8.9 (Afanas'ev and Stesmans, 2000), and MgO's barriers on GaN are 2.3 eV for holes and 0.1 for electrons, against a measured 1.2 and 2.8 (Supardan and colleagues, 2019)."], "quench_ps": 14.1, "partly_crystallised": false, "strongest_bragg_peak_of_the_cations": 0.306, "barriers_ev": {"electrons": 0.721, "holes": 1.599}, "r2scan_gap_at_one_k_point_ev": 2.868, "largest_force_left_ev_angstrom": 0.091, "structure_from_learned_potential": {"lattice_angstrom": [[9.228, 5.328, 0.0], [-9.228, 5.328, 0.0], [0.0, 0.0, 45.747]], "sites_fractional": [["Si", 0.0026, 0.5039, 0.5974], ["Si", 0.1641, 0.8345, 0.5978], ["Si", 0.9972, 0.9996, 0.5987], ["Si", 0.1669, 0.3355, 0.5997], ["Si", 0.333, 0.6666, 0.5993], ["Si", 0.3331, 0.1678, 0.6008], ["Si", 0.4936, 0.4938, 0.6008], ["Si", 0.6666, 0.8351, 0.5991], ["Si", 0.4965, 0.0036, 0.6018], ["Si", 0.6693, 0.3398, 0.5993], ["Si", 0.8348, 0.6699, 0.5984], ["Si", 0.834, 0.1684, 0.5989], ["C", 0.1686, 0.6703, 0.5845], ["C", 0.3326, 0.0022, 0.5861], ["C", 0.1662, 0.1673, 0.5867], ["C", 0.3331, 0.5001, 0.585], ["C", 0.4999, 0.8374, 0.587], ["C", 0.4992, 0.3319, 0.5858], ["C", 0.6634, 0.665, 0.5869], ["C", 0.8327, 0.0013, 0.5849], ["C", 0.6656, 0.1686, 0.587], ["C", 0.8347, 0.5035, 0.5846], ["C", 0.9985, 0.8355, 0.5843], ["C", 0.9997, 0.334, 0.5851], ["Si", 0.1671, 0.6673, 0.5437], ["Si", 0.3337, 0.0008, 0.5444], ["Si", 0.1669, 0.167, 0.5446], ["Si", 0.3334, 0.4999, 0.5442], ["Si", 0.4998, 0.8344, 0.5448], ["Si", 0.4995, 0.3329, 0.5444], ["Si", 0.6654, 0.6659, 0.5447], ["Si", 0.8334, 0.0002, 0.5439], ["Si", 0.666, 0.1667, 0.5447], ["Si", 0.8334, 0.5006, 0.5437], ["Si", 0.9996, 0.8337, 0.5436], ["Si", 0.0001, 0.3332, 0.544], ["C", 0.1667, 0.5, 0.5304], ["C", 0.3333, 0.8333, 0.5304], ["C", 0.1667, 1.0, 0.5304], ["C", 0.3333, 0.3333, 0.5304], ["C", 0.5, 0.6667, 0.5304], ["C", 0.5, 0.1667, 0.5304], ["C", 0.6667, 0.5, 0.5304], ["C", 0.8333, 0.8333, 0.5304], ["C", 0.6667, 1.0, 0.5304], ["C", 0.8333, 0.3333, 0.5304], ["C", 0.0, 0.6667, 0.5304], ["C", 0.0, 0.1667, 0.5304], ["Si", 0.1667, 0.5, 0.489], ["Si", 0.3333, 0.8333, 0.489], ["Si", 0.1667, 1.0, 0.489], ["Si", 0.3333, 0.3333, 0.489], ["Si", 0.5, 0.6667, 0.489], ["Si", 0.5, 0.1667, 0.489], ["Si", 0.6667, 0.5, 0.489], ["Si", 0.8333, 0.8333, 0.489], ["Si", 0.6667, 1.0, 0.489], ["Si", 0.8333, 0.3333, 0.489], ["Si", 0.0, 0.6667, 0.489], ["Si", 0.0, 0.1667, 0.489], ["C", 0.1667, 0.6667, 0.4752], ["C", 0.3333, 0.0, 0.4752], ["C", 0.1667, 0.1667, 0.4752], ["C", 0.3333, 0.5, 0.4752], ["C", 0.5, 0.8333, 0.4752], ["C", 0.5, 0.3333, 0.4752], ["C", 0.6667, 0.6667, 0.4752], ["C", 0.8333, 0.0, 0.4752], ["C", 0.6667, 0.1667, 0.4752], ["C", 0.8333, 0.5, 0.4752], ["C", 0.0, 0.8333, 0.4752], ["C", 0.0, 0.3333, 0.4752], ["Si", 0.1667, 0.6667, 0.4339], ["Si", 0.3333, 0.0, 0.4339], ["Si", 0.1667, 0.1667, 0.4339], ["Si", 0.3333, 0.5, 0.4339], ["Si", 0.5, 0.8333, 0.4339], ["Si", 0.5, 0.3333, 0.4339], ["Si", 0.6667, 0.6667, 0.4339], ["Si", 0.8333, 0.0, 0.4339], ["Si", 0.6667, 0.1667, 0.4339], ["Si", 0.8333, 0.5, 0.4339], ["Si", 0.0, 0.8333, 0.4339], ["Si", 0.0, 0.3333, 0.4339], ["C", 1.0, 0.5, 0.4203], ["C", 0.1667, 0.8333, 0.4203], ["C", 0.0, 0.0, 0.4203], ["C", 0.1667, 0.3333, 0.4203], ["C", 0.3333, 0.6667, 0.4203], ["C", 0.3333, 0.1667, 0.4203], ["C", 0.5, 0.5, 0.4203], ["C", 0.6667, 0.8333, 0.4203], ["C", 0.5, 1.0, 0.4203], ["C", 0.6667, 0.3333, 0.4203], ["C", 0.8333, 0.6667, 0.4203], ["C", 0.8333, 0.1667, 0.4203], ["Si", 1.0, 0.5, 0.3789], ["Si", 0.1667, 0.8333, 0.3789], ["Si", 0.0, 0.0, 0.3789], ["Si", 0.1667, 0.3333, 0.3789], ["Si", 0.3333, 0.6667, 0.3789], ["Si", 0.3333, 0.1667, 0.3789], ["Si", 0.5, 0.5, 0.3789], ["Si", 0.6667, 0.8333, 0.3789], ["Si", 0.5, 1.0, 0.3789], ["Si", 0.6667, 0.3333, 0.3789], ["Si", 0.8333, 0.6667, 0.3789], ["Si", 0.8333, 0.1667, 0.3789], ["C", 0.1667, 0.6667, 0.3651], ["C", 0.3333, 0.0, 0.3651], ["C", 0.1667, 0.1667, 0.3651], ["C", 0.3333, 0.5, 0.3651], ["C", 0.5, 0.8333, 0.3651], ["C", 0.5, 0.3333, 0.3651], ["C", 0.6667, 0.6667, 0.3651], ["C", 0.8333, 0.0, 0.3651], ["C", 0.6667, 0.1667, 0.3651], ["C", 0.8333, 0.5, 0.3651], ["C", 0.0, 0.8333, 0.3651], ["C", 0.0, 0.3333, 0.3651], ["H", 0.1667, 0.6667, 0.3417], ["H", 0.3333, 0.0, 0.3417], ["H", 0.1667, 0.1667, 0.3417], ["H", 0.3333, 0.5, 0.3417], ["H", 0.5, 0.8333, 0.3417], ["H", 0.5, 0.3333, 0.3417], ["H", 0.6667, 0.6667, 0.3417], ["H", 0.8333, 0.0, 0.3417], ["H", 0.6667, 0.1667, 0.3417], ["H", 0.8333, 0.5, 0.3417], ["H", 0.0, 0.8333, 0.3417], ["H", 0.0, 0.3333, 0.3417], ["Si", 0.0, 0.5038, 0.9991], ["Si", 0.1677, 0.8326, 0.0014], ["Si", 0.0064, 0.0042, 0.0004], ["Si", 0.1705, 0.3393, 0.0015], ["Si", 0.3302, 0.668, 0.9986], ["Si", 0.3313, 0.1704, 0.9976], ["Si", 0.5035, 0.5072, 0.999], ["Si", 0.6699, 0.8351, 0.9976], ["Si", 0.4993, 0.001, 0.0002], ["Si", 0.6665, 0.3376, 0.001], ["Si", 0.834, 0.6698, 0.0008], ["Si", 0.8354, 0.1701, 0.9997], ["C", 0.1663, 0.6671, 0.0145], ["C", 0.3342, 0.004, 0.0127], ["C", 0.1683, 0.1702, 0.0142], ["C", 0.3367, 0.5054, 0.014], ["C", 0.5014, 0.835, 0.0121], ["C", 0.4989, 0.3361, 0.0125], ["C", 0.6686, 0.6705, 0.0139], ["C", 0.8363, 0.003, 0.0121], ["C", 0.6673, 0.1687, 0.0134], ["C", 0.8332, 0.5021, 0.0136], ["C", 0.0018, 0.8362, 0.0142], ["C", 0.0001, 0.3362, 0.0131], ["Si", 0.1667, 0.6664, 0.0552], ["Si", 0.3336, 0.001, 0.0547], ["Si", 0.1672, 0.1671, 0.0552], ["Si", 0.3343, 0.5014, 0.055], ["Si", 0.5002, 0.8331, 0.0543], ["Si", 0.4993, 0.3338, 0.0545], ["Si", 0.6666, 0.6673, 0.0549], ["Si", 0.8338, 0.0003, 0.0545], ["Si", 0.6668, 0.1669, 0.055], ["Si", 0.8334, 0.5005, 0.0551], ["Si", 0.0001, 0.8338, 0.0553], ["Si", 0.9999, 0.3339, 0.0549], ["C", 0.1667, 0.5, 0.0687], ["C", 0.3333, 0.8333, 0.0687], ["C", 0.1667, 1.0, 0.0687], ["C", 0.3333, 0.3333, 0.0687], ["C", 0.5, 0.6667, 0.0687], ["C", 0.5, 0.1667, 0.0687], ["C", 0.6667, 0.5, 0.0687], ["C", 0.8333, 0.8333, 0.0687], ["C", 0.6667, 1.0, 0.0687], ["C", 0.8333, 0.3333, 0.0687], ["C", 0.0, 0.6667, 0.0687], ["C", 0.0, 0.1667, 0.0687], ["Si", 0.1667, 0.5, 0.1101], ["Si", 0.3333, 0.8333, 0.1101], ["Si", 0.1667, 1.0, 0.1101], ["Si", 0.3333, 0.3333, 0.1101], ["Si", 0.5, 0.6667, 0.1101], ["Si", 0.5, 0.1667, 0.1101], ["Si", 0.6667, 0.5, 0.1101], ["Si", 0.8333, 0.8333, 0.1101], ["Si", 0.6667, 1.0, 0.1101], ["Si", 0.8333, 0.3333, 0.1101], ["Si", 0.0, 0.6667, 0.1101], ["Si", 0.0, 0.1667, 0.1101], ["C", 0.1667, 0.6667, 0.1239], ["C", 0.3333, 0.0, 0.1239], ["C", 0.1667, 0.1667, 0.1239], ["C", 0.3333, 0.5, 0.1239], ["C", 0.5, 0.8333, 0.1239], ["C", 0.5, 0.3333, 0.1239], ["C", 0.6667, 0.6667, 0.1239], ["C", 0.8333, 0.0, 0.1239], ["C", 0.6667, 0.1667, 0.1239], ["C", 0.8333, 0.5, 0.1239], ["C", 0.0, 0.8333, 0.1239], ["C", 0.0, 0.3333, 0.1239], ["Si", 0.1667, 0.6667, 0.1651], ["Si", 0.3333, 0.0, 0.1651], ["Si", 0.1667, 0.1667, 0.1651], ["Si", 0.3333, 0.5, 0.1651], ["Si", 0.5, 0.8333, 0.1651], ["Si", 0.5, 0.3333, 0.1651], ["Si", 0.6667, 0.6667, 0.1651], ["Si", 0.8333, 0.0, 0.1651], ["Si", 0.6667, 0.1667, 0.1651], ["Si", 0.8333, 0.5, 0.1651], ["Si", 0.0, 0.8333, 0.1651], ["Si", 0.0, 0.3333, 0.1651], ["C", 1.0, 0.5, 0.1788], ["C", 0.1667, 0.8333, 0.1788], ["C", 0.0, 0.0, 0.1788], ["C", 0.1667, 0.3333, 0.1788], ["C", 0.3333, 0.6667, 0.1788], ["C", 0.3333, 0.1667, 0.1788], ["C", 0.5, 0.5, 0.1788], ["C", 0.6667, 0.8333, 0.1788], ["C", 0.5, 1.0, 0.1788], ["C", 0.6667, 0.3333, 0.1788], ["C", 0.8333, 0.6667, 0.1788], ["C", 0.8333, 0.1667, 0.1788], ["Si", 1.0, 0.5, 0.2202], ["Si", 0.1667, 0.8333, 0.2202], ["Si", 0.0, 0.0, 0.2202], ["Si", 0.1667, 0.3333, 0.2202], ["Si", 0.3333, 0.6667, 0.2202], ["Si", 0.3333, 0.1667, 0.2202], ["Si", 0.5, 0.5, 0.2202], ["Si", 0.6667, 0.8333, 0.2202], ["Si", 0.5, 1.0, 0.2202], ["Si", 0.6667, 0.3333, 0.2202], ["Si", 0.8333, 0.6667, 0.2202], ["Si", 0.8333, 0.1667, 0.2202], ["C", 0.1667, 0.6667, 0.2339], ["C", 0.3333, 0.0, 0.2339], ["C", 0.1667, 0.1667, 0.2339], ["C", 0.3333, 0.5, 0.2339], ["C", 0.5, 0.8333, 0.2339], ["C", 0.5, 0.3333, 0.2339], ["C", 0.6667, 0.6667, 0.2339], ["C", 0.8333, 0.0, 0.2339], ["C", 0.6667, 0.1667, 0.2339], ["C", 0.8333, 0.5, 0.2339], ["C", 0.0, 0.8333, 0.2339], ["C", 0.0, 0.3333, 0.2339], ["H", 0.1667, 0.6667, 0.2573], ["H", 0.3333, 0.0, 0.2573], ["H", 0.1667, 0.1667, 0.2573], ["H", 0.3333, 0.5, 0.2573], ["H", 0.5, 0.8333, 0.2573], ["H", 0.5, 0.3333, 0.2573], ["H", 0.6667, 0.6667, 0.2573], ["H", 0.8333, 0.0, 0.2573], ["H", 0.6667, 0.1667, 0.2573], ["H", 0.8333, 0.5, 0.2573], ["H", 0.0, 0.8333, 0.2573], ["H", 0.0, 0.3333, 0.2573], ["O", 0.1831, 0.342, 0.9659], ["O", 0.494, 0.0221, 0.7106], ["O", 0.6899, 0.3683, 0.6349], ["O", 0.9807, 0.9843, 0.6351], ["Ta", 0.6625, 0.1743, 0.9452], ["O", 0.4737, 0.4625, 0.6356], ["O", 0.3322, 0.0822, 0.7558], ["O", 0.9802, 0.0252, 0.7919], ["Ta", 0.1047, 0.3231, 0.8937], ["Ta", 0.8606, 0.5012, 0.6572], ["Ta", 0.2984, 0.7204, 0.8306], ["O", 0.4118, 0.9111, 0.8119], ["O", 0.3381, 0.5, 0.7366], ["Al", 0.1186, 0.7886, 0.8791], ["Ta", 0.5226, 0.1757, 0.7403], ["O", 0.163, 0.6783, 0.801], ["N", 0.4729, 0.2184, 0.69], ["O", 0.3208, 0.8086, 0.6842], ["Ta", 0.9469, 0.4565, 0.8505], ["O", 0.5463, 0.0047, 0.7591], ["O", 0.672, 0.9656, 0.6887], ["O", 0.2789, 0.8193, 0.8634], ["O", 0.1778, 0.2574, 0.8613], ["O", 0.1886, 0.6941, 0.7398], ["Al", 0.7631, 0.5881, 0.8695], ["O", 0.314, 0.1729, 0.9622], ["O", 0.2287, 0.2676, 0.7713], ["O", 0.9333, 0.3041, 0.876], ["O", 0.9594, 0.6509, 0.8618], ["O", 0.5082, 0.0156, 0.9632], ["O", 0.8697, 0.8371, 0.9163], ["O", 0.135, 0.9639, 0.8775], ["Ta", 0.2455, 0.1272, 0.8552], ["O", 0.1668, 0.3455, 0.6353], ["O", 0.4992, 0.747, 0.723], ["O", 0.1933, 0.9708, 0.6828], ["O", 0.4834, 0.015, 0.6378], ["N", 0.3086, 0.6566, 0.9615], ["O", 0.6981, 0.6697, 0.8474], ["Ta", 0.5429, 0.5454, 0.7279], ["O", 0.8653, 0.3858, 0.6855], ["O", 0.1522, 0.5414, 0.8524], ["Al", 0.0844, 0.692, 0.7692], ["Al", 0.6017, 0.9409, 0.7271], ["O", 0.1509, 0.8432, 0.6333], ["O", 0.8218, 0.1725, 0.9628], ["O", 0.1652, 0.5047, 0.9154], ["Ta", 0.0219, 0.8495, 0.6626], ["N", 0.0119, 0.5071, 0.635], ["O", 0.631, 0.2459, 0.7815], ["O", 0.6715, 0.9206, 0.8117], ["Ta", 0.9961, 0.826, 0.9422], ["O", 0.9977, 0.5102, 0.9638], ["O", 0.6995, 0.5669, 0.9056], ["Al", 0.9112, 0.0107, 0.7178], ["N", 0.8389, 0.6833, 0.963], ["O", 0.6825, 0.8521, 0.635], ["O", 0.8066, 0.1439, 0.7846], ["Ta", 0.2988, 0.6735, 0.7118], ["O", 0.32, 0.6514, 0.6343], ["Al", 0.609, 0.2305, 0.8698], ["Ta", 0.1533, 0.0583, 0.776], ["O", 0.77, 0.9572, 0.7429], ["N", 0.9179, 0.4037, 0.8119], ["O", 0.4326, 0.2071, 0.8675], ["O", 0.5348, 0.5094, 0.6889], ["O", 0.249, 0.2913, 0.6958], ["O", 0.1863, 0.509, 0.6886], ["Ta", 0.3548, 0.5284, 0.9385], ["N", 0.5121, 0.5297, 0.9615], ["O", 0.6315, 0.143, 0.84], ["O", 0.076, 0.0838, 0.7357], ["O", 0.6817, 0.8325, 0.9623], ["O", 0.333, 0.1702, 0.6373], ["Ta", 0.8509, 0.3361, 0.7736], ["O", 0.7406, 0.4113, 0.8626], ["O", 0.7412, 0.7561, 0.7888], ["O", 0.9318, 0.1613, 0.6961], ["Al", 0.6325, 0.7371, 0.8217], ["O", 0.8959, 0.907, 0.6859], ["Ta", 0.3918, 0.0195, 0.6745], ["O", 0.665, 0.3293, 0.964], ["Al", 0.1734, 0.5009, 0.6506], ["O", 0.4425, 0.6709, 0.8253], ["O", 0.8543, 0.677, 0.6343], ["O", 0.5039, 0.6618, 0.9142], ["Al", 0.1428, 0.6328, 0.942], ["O", 0.1575, 0.819, 0.9656], ["Al", 0.8008, 0.9627, 0.7826], ["Ta", 0.674, 0.6793, 0.9338], ["O", 0.8329, 0.1543, 0.635], ["O", 0.0378, 0.8336, 0.7678], ["Al", 0.8405, 0.6977, 0.7671], ["O", 0.2881, 0.3438, 0.9164], ["O", 0.0351, 0.0094, 0.9634], ["O", 0.7381, 0.6726, 0.7351], ["O", 0.0287, 0.1698, 0.9184], ["Al", 0.1771, 0.1989, 0.9445], ["Ta", 0.1689, 0.3081, 0.7357], ["Ta", 0.8064, 0.0022, 0.6608], ["O", 0.6383, 0.1817, 0.9056], ["Al", 0.8909, 0.2883, 0.7123], ["O", 0.2366, 0.0795, 0.8157], ["Ta", 0.3942, 0.3211, 0.6693], ["Ta", 0.5982, 0.056, 0.8035], ["N", 0.0143, 0.3477, 0.7447], ["O", 0.5305, 0.3766, 0.7416], ["O", 0.0842, 0.7325, 0.9165], ["O", 0.8929, 0.5578, 0.7667], ["O", 0.9563, 0.6759, 0.6825], ["O", 0.7363, 0.256, 0.7324]]}, "structure_after_r2scan": {"lattice_angstrom": [[9.228, 5.328, 0.0], [-9.228, 5.328, 0.0], [0.0, 0.0, 45.747]], "sites_fractional": [["Si", 0.0008, 0.4995, 0.5976], ["Si", 0.1646, 0.8314, 0.5978], ["Si", 0.9976, 0.9959, 0.5982], ["Si", 0.1655, 0.3316, 0.5995], ["Si", 0.3304, 0.6613, 0.5996], ["Si", 0.3327, 0.1637, 0.6001], ["Si", 0.4923, 0.4899, 0.6007], ["Si", 0.6641, 0.8301, 0.5986], ["Si", 0.496, 0.9986, 0.6014], ["Si", 0.6672, 0.3358, 0.5992], ["Si", 0.8347, 0.6664, 0.5987], ["Si", 0.8336, 0.1649, 0.5989], ["C", 0.167, 0.6665, 0.5847], ["C", 0.3327, 0.9986, 0.5858], ["C", 0.1656, 0.164, 0.5865], ["C", 0.3324, 0.4969, 0.585], ["C", 0.498, 0.8324, 0.587], ["C", 0.4986, 0.3291, 0.5855], ["C", 0.6631, 0.6618, 0.5871], ["C", 0.8316, 0.9974, 0.585], ["C", 0.6652, 0.1653, 0.5872], ["C", 0.8333, 0.4999, 0.5848], ["C", 0.9985, 0.832, 0.5844], ["C", 0.9985, 0.3306, 0.585], ["Si", 0.1669, 0.6666, 0.5438], ["Si", 0.3337, 0.0001, 0.5443], ["Si", 0.1668, 0.1664, 0.5445], ["Si", 0.3333, 0.4993, 0.5443], ["Si", 0.4992, 0.8332, 0.5447], ["Si", 0.4995, 0.3324, 0.5443], ["Si", 0.6654, 0.6652, 0.5447], ["Si", 0.8331, 0.9996, 0.5438], ["Si", 0.666, 0.1663, 0.5447], ["Si", 0.8333, 0.5001, 0.5438], ["Si", 0.9996, 0.833, 0.5436], ["Si", 0.9998, 0.3328, 0.5439], ["C", 0.1667, 0.5, 0.5304], ["C", 0.3333, 0.8333, 0.5304], ["C", 0.1667, 1.0, 0.5304], ["C", 0.3333, 0.3333, 0.5304], ["C", 0.5, 0.6667, 0.5304], ["C", 0.5, 0.1667, 0.5304], ["C", 0.6667, 0.5, 0.5304], ["C", 0.8333, 0.8333, 0.5304], ["C", 0.6667, 1.0, 0.5304], ["C", 0.8333, 0.3333, 0.5304], ["C", 0.0, 0.6667, 0.5304], ["C", 0.0, 0.1667, 0.5304], ["Si", 0.1667, 0.5, 0.489], ["Si", 0.3333, 0.8333, 0.489], ["Si", 0.1667, 1.0, 0.489], ["Si", 0.3333, 0.3333, 0.489], ["Si", 0.5, 0.6667, 0.489], ["Si", 0.5, 0.1667, 0.489], ["Si", 0.6667, 0.5, 0.489], ["Si", 0.8333, 0.8333, 0.489], ["Si", 0.6667, 1.0, 0.489], ["Si", 0.8333, 0.3333, 0.489], ["Si", 0.0, 0.6667, 0.489], ["Si", 0.0, 0.1667, 0.489], ["C", 0.1667, 0.6667, 0.4752], ["C", 0.3333, 0.0, 0.4752], ["C", 0.1667, 0.1667, 0.4752], ["C", 0.3333, 0.5, 0.4752], ["C", 0.5, 0.8333, 0.4752], ["C", 0.5, 0.3333, 0.4752], ["C", 0.6667, 0.6667, 0.4752], ["C", 0.8333, 0.0, 0.4752], ["C", 0.6667, 0.1667, 0.4752], ["C", 0.8333, 0.5, 0.4752], ["C", 0.0, 0.8333, 0.4752], ["C", 0.0, 0.3333, 0.4752], ["Si", 0.1667, 0.6667, 0.4339], ["Si", 0.3333, 0.0, 0.4339], ["Si", 0.1667, 0.1667, 0.4339], ["Si", 0.3333, 0.5, 0.4339], ["Si", 0.5, 0.8333, 0.4339], ["Si", 0.5, 0.3333, 0.4339], ["Si", 0.6667, 0.6667, 0.4339], ["Si", 0.8333, 0.0, 0.4339], ["Si", 0.6667, 0.1667, 0.4339], ["Si", 0.8333, 0.5, 0.4339], ["Si", 0.0, 0.8333, 0.4339], ["Si", 0.0, 0.3333, 0.4339], ["C", 1.0, 0.5, 0.4203], ["C", 0.1667, 0.8333, 0.4203], ["C", 0.0, 0.0, 0.4203], ["C", 0.1667, 0.3333, 0.4203], ["C", 0.3333, 0.6667, 0.4203], ["C", 0.3333, 0.1667, 0.4203], ["C", 0.5, 0.5, 0.4203], ["C", 0.6667, 0.8333, 0.4203], ["C", 0.5, 1.0, 0.4203], ["C", 0.6667, 0.3333, 0.4203], ["C", 0.8333, 0.6667, 0.4203], ["C", 0.8333, 0.1667, 0.4203], ["Si", 1.0, 0.5, 0.3789], ["Si", 0.1667, 0.8333, 0.3789], ["Si", 0.0, 0.0, 0.3789], ["Si", 0.1667, 0.3333, 0.3789], ["Si", 0.3333, 0.6667, 0.3789], ["Si", 0.3333, 0.1667, 0.3789], ["Si", 0.5, 0.5, 0.3789], ["Si", 0.6667, 0.8333, 0.3789], ["Si", 0.5, 1.0, 0.3789], ["Si", 0.6667, 0.3333, 0.3789], ["Si", 0.8333, 0.6667, 0.3789], ["Si", 0.8333, 0.1667, 0.3789], ["C", 0.1667, 0.6667, 0.3651], ["C", 0.3333, 0.0, 0.3651], ["C", 0.1667, 0.1667, 0.3651], ["C", 0.3333, 0.5, 0.3651], ["C", 0.5, 0.8333, 0.3651], ["C", 0.5, 0.3333, 0.3651], ["C", 0.6667, 0.6667, 0.3651], ["C", 0.8333, 0.0, 0.3651], ["C", 0.6667, 0.1667, 0.3651], ["C", 0.8333, 0.5, 0.3651], ["C", 0.0, 0.8333, 0.3651], ["C", 0.0, 0.3333, 0.3651], ["H", 0.1667, 0.6667, 0.3417], ["H", 0.3333, 0.0, 0.3417], ["H", 0.1667, 0.1667, 0.3417], ["H", 0.3333, 0.5, 0.3417], ["H", 0.5, 0.8333, 0.3417], ["H", 0.5, 0.3333, 0.3417], ["H", 0.6667, 0.6667, 0.3417], ["H", 0.8333, 0.0, 0.3417], ["H", 0.6667, 0.1667, 0.3417], ["H", 0.8333, 0.5, 0.3417], ["H", 0.0, 0.8333, 0.3417], ["H", 0.0, 0.3333, 0.3417], ["Si", 0.9999, 0.5027, 0.9991], ["Si", 0.1676, 0.8327, 0.0015], ["Si", 0.006, 0.0029, 0.0005], ["Si", 0.1703, 0.3376, 0.0013], ["Si", 0.3293, 0.6665, 0.9984], ["Si", 0.3313, 0.1689, 0.9979], ["Si", 0.5034, 0.5057, 0.9991], ["Si", 0.6699, 0.8339, 0.9976], ["Si", 0.4985, 0.9994, 0.0005], ["Si", 0.666, 0.3356, 0.0007], ["Si", 0.834, 0.6683, 0.0009], ["Si", 0.835, 0.1686, 0.9997], ["C", 0.166, 0.6667, 0.0144], ["C", 0.3341, 0.0031, 0.013], ["C", 0.168, 0.1691, 0.0142], ["C", 0.3361, 0.5039, 0.0139], ["C", 0.5011, 0.8336, 0.012], ["C", 0.4991, 0.3348, 0.0125], ["C", 0.6686, 0.6695, 0.0139], ["C", 0.8361, 0.002, 0.0121], ["C", 0.6671, 0.1676, 0.0136], ["C", 0.8328, 0.5004, 0.0135], ["C", 0.0014, 0.8352, 0.0144], ["C", 0.0004, 0.3353, 0.0129], ["Si", 0.1666, 0.6662, 0.0551], ["Si", 0.3335, 0.0009, 0.0547], ["Si", 0.167, 0.1669, 0.0551], ["Si", 0.3342, 0.5011, 0.0548], ["Si", 0.5, 0.8327, 0.0542], ["Si", 0.4993, 0.3335, 0.0545], ["Si", 0.6666, 0.6671, 0.0549], ["Si", 0.8338, 0.0002, 0.0544], ["Si", 0.6667, 0.1667, 0.0551], ["Si", 0.8332, 0.5001, 0.055], ["Si", 0.9999, 0.8336, 0.0554], ["Si", 0.9999, 0.3336, 0.0547], ["C", 0.1667, 0.5, 0.0687], ["C", 0.3333, 0.8333, 0.0687], ["C", 0.1667, 1.0, 0.0687], ["C", 0.3333, 0.3333, 0.0687], ["C", 0.5, 0.6667, 0.0687], ["C", 0.5, 0.1667, 0.0687], ["C", 0.6667, 0.5, 0.0687], ["C", 0.8333, 0.8333, 0.0687], ["C", 0.6667, 1.0, 0.0687], ["C", 0.8333, 0.3333, 0.0687], ["C", 0.0, 0.6667, 0.0687], ["C", 0.0, 0.1667, 0.0687], ["Si", 0.1667, 0.5, 0.1101], ["Si", 0.3333, 0.8333, 0.1101], ["Si", 0.1667, 1.0, 0.1101], ["Si", 0.3333, 0.3333, 0.1101], ["Si", 0.5, 0.6667, 0.1101], ["Si", 0.5, 0.1667, 0.1101], ["Si", 0.6667, 0.5, 0.1101], ["Si", 0.8333, 0.8333, 0.1101], ["Si", 0.6667, 1.0, 0.1101], ["Si", 0.8333, 0.3333, 0.1101], ["Si", 0.0, 0.6667, 0.1101], ["Si", 0.0, 0.1667, 0.1101], ["C", 0.1667, 0.6667, 0.1239], ["C", 0.3333, 0.0, 0.1239], ["C", 0.1667, 0.1667, 0.1239], ["C", 0.3333, 0.5, 0.1239], ["C", 0.5, 0.8333, 0.1239], ["C", 0.5, 0.3333, 0.1239], ["C", 0.6667, 0.6667, 0.1239], ["C", 0.8333, 0.0, 0.1239], ["C", 0.6667, 0.1667, 0.1239], ["C", 0.8333, 0.5, 0.1239], ["C", 0.0, 0.8333, 0.1239], ["C", 0.0, 0.3333, 0.1239], ["Si", 0.1667, 0.6667, 0.1651], ["Si", 0.3333, 0.0, 0.1651], ["Si", 0.1667, 0.1667, 0.1651], ["Si", 0.3333, 0.5, 0.1651], ["Si", 0.5, 0.8333, 0.1651], ["Si", 0.5, 0.3333, 0.1651], ["Si", 0.6667, 0.6667, 0.1651], ["Si", 0.8333, 0.0, 0.1651], ["Si", 0.6667, 0.1667, 0.1651], ["Si", 0.8333, 0.5, 0.1651], ["Si", 0.0, 0.8333, 0.1651], ["Si", 0.0, 0.3333, 0.1651], ["C", 1.0, 0.5, 0.1788], ["C", 0.1667, 0.8333, 0.1788], ["C", 0.0, 0.0, 0.1788], ["C", 0.1667, 0.3333, 0.1788], ["C", 0.3333, 0.6667, 0.1788], ["C", 0.3333, 0.1667, 0.1788], ["C", 0.5, 0.5, 0.1788], ["C", 0.6667, 0.8333, 0.1788], ["C", 0.5, 1.0, 0.1788], ["C", 0.6667, 0.3333, 0.1788], ["C", 0.8333, 0.6667, 0.1788], ["C", 0.8333, 0.1667, 0.1788], ["Si", 1.0, 0.5, 0.2202], ["Si", 0.1667, 0.8333, 0.2202], ["Si", 0.0, 0.0, 0.2202], ["Si", 0.1667, 0.3333, 0.2202], ["Si", 0.3333, 0.6667, 0.2202], ["Si", 0.3333, 0.1667, 0.2202], ["Si", 0.5, 0.5, 0.2202], ["Si", 0.6667, 0.8333, 0.2202], ["Si", 0.5, 1.0, 0.2202], ["Si", 0.6667, 0.3333, 0.2202], ["Si", 0.8333, 0.6667, 0.2202], ["Si", 0.8333, 0.1667, 0.2202], ["C", 0.1667, 0.6667, 0.2339], ["C", 0.3333, 0.0, 0.2339], ["C", 0.1667, 0.1667, 0.2339], ["C", 0.3333, 0.5, 0.2339], ["C", 0.5, 0.8333, 0.2339], ["C", 0.5, 0.3333, 0.2339], ["C", 0.6667, 0.6667, 0.2339], ["C", 0.8333, 0.0, 0.2339], ["C", 0.6667, 0.1667, 0.2339], ["C", 0.8333, 0.5, 0.2339], ["C", 0.0, 0.8333, 0.2339], ["C", 0.0, 0.3333, 0.2339], ["H", 0.1667, 0.6667, 0.2573], ["H", 0.3333, 0.0, 0.2573], ["H", 0.1667, 0.1667, 0.2573], ["H", 0.3333, 0.5, 0.2573], ["H", 0.5, 0.8333, 0.2573], ["H", 0.5, 0.3333, 0.2573], ["H", 0.6667, 0.6667, 0.2573], ["H", 0.8333, 0.0, 0.2573], ["H", 0.6667, 0.1667, 0.2573], ["H", 0.8333, 0.5, 0.2573], ["H", 0.0, 0.8333, 0.2573], ["H", 0.0, 0.3333, 0.2573], ["O", 0.1849, 0.3394, 0.9656], ["O", 0.5062, 0.0064, 0.7095], ["O", 0.683, 0.3611, 0.6351], ["O", 0.9801, 0.9773, 0.6349], ["Ta", 0.6597, 0.1686, 0.9452], ["O", 0.4715, 0.4573, 0.6356], ["O", 0.3308, 0.063, 0.754], ["O", 0.9846, 0.0146, 0.7925], ["Ta", 0.1083, 0.3152, 0.8926], ["Ta", 0.8554, 0.491, 0.6574], ["Ta", 0.2959, 0.6978, 0.8306], ["O", 0.4098, 0.8885, 0.8123], ["O", 0.3331, 0.4815, 0.7331], ["Al", 0.118, 0.7743, 0.8786], ["Ta", 0.5209, 0.1546, 0.7395], ["O", 0.1573, 0.6579, 0.8019], ["N", 0.4708, 0.195, 0.69], ["O", 0.324, 0.7911, 0.6853], ["Ta", 0.9441, 0.4395, 0.8517], ["O", 0.544, 0.9858, 0.759], ["O", 0.7112, 0.9709, 0.692], ["O", 0.2755, 0.7912, 0.8641], ["O", 0.1778, 0.2439, 0.8608], ["O", 0.1977, 0.6828, 0.7413], ["Al", 0.7603, 0.5706, 0.87], ["O", 0.3149, 0.171, 0.9624], ["O", 0.2257, 0.2527, 0.767], ["O", 0.9293, 0.2884, 0.8777], ["O", 0.9569, 0.6335, 0.8627], ["O", 0.5059, 0.0124, 0.9636], ["O", 0.87, 0.8348, 0.9166], ["O", 0.1343, 0.947, 0.874], ["Ta", 0.2452, 0.1147, 0.8529], ["O", 0.1606, 0.3377, 0.6348], ["O", 0.5028, 0.7319, 0.7219], ["O", 0.1954, 0.9531, 0.6839], ["O", 0.4855, 0.0019, 0.6377], ["N", 0.3056, 0.6508, 0.9612], ["O", 0.6939, 0.6505, 0.8478], ["Ta", 0.5401, 0.5222, 0.7275], ["O", 0.8575, 0.3727, 0.6854], ["O", 0.1489, 0.514, 0.8527], ["Al", 0.0851, 0.6768, 0.7696], ["Al", 0.6042, 0.9231, 0.7278], ["O", 0.155, 0.8385, 0.6334], ["O", 0.8198, 0.1692, 0.9629], ["O", 0.1638, 0.4962, 0.9152], ["Ta", 0.0249, 0.8385, 0.6633], ["N", 0.0068, 0.4988, 0.6354], ["O", 0.6255, 0.2245, 0.7818], ["O", 0.6688, 0.9014, 0.8118], ["Ta", 0.9981, 0.8232, 0.9424], ["O", 0.9965, 0.5082, 0.9638], ["O", 0.7024, 0.5619, 0.9064], ["Al", 0.8983, 0.9982, 0.7169], ["N", 0.8398, 0.6821, 0.963], ["O", 0.6755, 0.8418, 0.6353], ["O", 0.8045, 0.1278, 0.7858], ["Ta", 0.2987, 0.6518, 0.7129], ["O", 0.314, 0.6425, 0.6345], ["Al", 0.6044, 0.2123, 0.8695], ["Ta", 0.152, 0.0466, 0.7739], ["O", 0.7687, 0.9403, 0.7448], ["N", 0.9082, 0.385, 0.8134], ["O", 0.4294, 0.1904, 0.8667], ["O", 0.5519, 0.4904, 0.6886], ["O", 0.256, 0.279, 0.693], ["O", 0.1744, 0.4914, 0.689], ["Ta", 0.3581, 0.5271, 0.9382], ["N", 0.5126, 0.5281, 0.9615], ["O", 0.6273, 0.1233, 0.8401], ["O", 0.066, 0.0616, 0.7347], ["O", 0.6826, 0.8305, 0.9624], ["O", 0.3338, 0.1612, 0.6364], ["Ta", 0.8487, 0.3206, 0.7748], ["O", 0.7367, 0.3939, 0.864], ["O", 0.7472, 0.7423, 0.7899], ["O", 0.9631, 0.1762, 0.7011], ["Al", 0.6314, 0.7183, 0.8214], ["O", 0.9046, 0.9027, 0.6851], ["Ta", 0.3926, 0.9979, 0.6745], ["O", 0.6628, 0.3246, 0.9639], ["Al", 0.1681, 0.4911, 0.6508], ["O", 0.4404, 0.6487, 0.8249], ["O", 0.8556, 0.6713, 0.6348], ["O", 0.5079, 0.6617, 0.9141], ["Al", 0.1401, 0.6212, 0.941], ["O", 0.158, 0.8221, 0.9659], ["Al", 0.8038, 0.9482, 0.7839], ["Ta", 0.678, 0.6796, 0.9334], ["O", 0.8358, 0.148, 0.6353], ["O", 0.0383, 0.8184, 0.7675], ["Al", 0.8419, 0.6833, 0.7672], ["O", 0.2925, 0.3437, 0.916], ["O", 0.0349, 0.0062, 0.9637], ["O", 0.732, 0.652, 0.7362], ["O", 0.0364, 0.1613, 0.9175], ["Al", 0.1816, 0.1983, 0.9442], ["Ta", 0.1534, 0.2867, 0.7319], ["Ta", 0.813, 0.9899, 0.6581], ["O", 0.6311, 0.1655, 0.9056], ["Al", 0.8955, 0.2896, 0.7134], ["O", 0.2438, 0.0756, 0.8132], ["Ta", 0.4038, 0.309, 0.6683], ["Ta", 0.5952, 0.0375, 0.8034], ["N", 0.016, 0.3445, 0.7467], ["O", 0.5285, 0.3551, 0.7414], ["O", 0.0855, 0.7262, 0.9166], ["O", 0.8938, 0.5433, 0.7672], ["O", 0.9575, 0.6647, 0.6831], ["O", 0.7381, 0.2444, 0.7333]]}, "definitions": "The barrier for holes is the channel's valence edge less the insulator's, and that for electrons is the insulator's conduction edge less the channel's. By our own rule, the glass's valence edge passes over one filled level for every 20 anions, which in oxides usually puts it 0.2 to 0.7 eV under the highest, and with nitrogen can put it further. Its conduction edge passes over up to as many empty levels that are spread over fewer than ten atoms.", "run_times": ["r²SCAN and HSE06 on the channel's crystal (8 atoms): 8 s on 16 vCPUs (Intel Xeon).", "melt, quench and vibrations of the glass with PET-MAD, 6 runs (105 atoms): 2,579 to 3,092 s each on 4 vCPUs (AMD EPYC).", "r²SCAN relaxation of the glass in the DFT code, 6 runs (105 atoms): 155 to 717 s each on 16 vCPUs (AMD EPYC, Intel Xeon).", "levels of the glass in the DFT code, once with HSE06 and twice with dielectric-dependent PBE0, 6 runs (105 atoms): 257 to 639 s each on 16 vCPUs (AMD EPYC, Intel Xeon).", "melt and quench of the insulator on the channel with PET-MAD, 10 runs (279 atoms): 1,006 to 2,293 s each on 16 vCPUs (AMD EPYC).", "r²SCAN relaxation of the stack in the DFT code, 10 runs (375 atoms): 173 to 444 s each on 16 vCPUs (AMD EPYC, Intel Xeon)."]}